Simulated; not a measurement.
{"formula": "Cs2NaCdF6", "space_group": "Fm-3m", "property": "magnetic ground state among collinear orders", "method": {"name": "r²SCAN", "program": "dft", "known_error": "On oxides and halides that come out as metals without a U in our tests, it told rightly whether a magnet has a net moment or is an antiferromagnet in 25 of 44, and gave moments to 32 of 38 that have no magnetic order. Its competing phases and elements may have used any of our builds. Put on one zero, their energies agreed within 0.13 meV per atom in nine of ten, but about one magnetic run in fifty ended in another state."}, "notes": ["The moments are spins alone, and a site's is that within a sphere whose radius is about 0.4 of its atom's shortest bond.", "Without a U, r²SCAN can turn an insulating oxide or halide with moments into a metal.", "r²SCAN can give a metal moments that are too large, or that the real one lacks, and can choose the wrong order."], "caution": "Some of these results are doubtful; see the notes after them.", "structure": {"cell": {"a": 8.916}, "sites": [["Cs", "8c", 0.25, 0.25, 0.25], ["Na", "4a", 0, 0, 0], ["Cd", "4b", 0.5, 0.5, 0.5], ["F", "24e", 0.2591, 0, 0]], "relaxed_in": "r²SCAN", "starting_structure": "a calculated one from the Alexandria database"}, "values": {"magnetic_order": "ferromagnetic", "kind_of_order_is_decided_in_this_method": true, "net_moment_μB_per_formula_unit": 1.0, "magnetisation_T": 0.066, "site_moments_μB": {"Cd": 0.19, "F": 0.14}, "spin_polarisation_at_fermi_level_percent": -100, "whole_band_gap_of_the_insulating_spin_eV": 6.87, "list_of_orders": [{"order": "parallel spins", "energy_meV_per_magnetic_atom": 0}, {"order": "spins opposed in 1/4 of the Cd–Cd pairs at 6.30 Å", "energy_meV_per_magnetic_atom": 9.0}, {"order": "spins opposed in half of the Cd–Cd pairs at 6.30 Å", "energy_meV_per_magnetic_atom": 16.2}, {"order": "spins opposed in 2/3 of the Cd–Cd pairs at 6.30 Å", "energy_meV_per_magnetic_atom": 34}]}, "ground_state": {"method": "r²SCAN", "program": "dft", "energy_above_hull_meV_per_atom": 4}, "notes_on_the_results": {"notes": ["By their coarse meshes of k-points, the list's energies can be several meV off.", "The polarisation is averaged over about 0.1 eV, and is negative since it favours the minority spin.", "This is the lowest state found from nine collinear starts. The list's distances and energies, per Cd, are from rougher runs with fewer k-points, on the structure relaxed from parallel spins. With the full k-points, and relaxed only where that promised a gain, the best other state of short period (spins opposed in half of the pairs at 6.30 Å) lies 15.6 meV per Cd higher. An order that turns over less often, as with two layers up and two down, or unevenly, as with one spin in four, lies closer to parallel spins, at +8.7 meV per Cd with the full k-points, but isn't counted as the best other state. The list leaves out the state without moments, which lies at +148.", "The Cd ions lie on a symmetry axis and, by a rough count from the net moment, may have their d level partly filled. Uniform strains that split it led to no clearly lower state, but no run started from a Jahn–Teller distortion that alternates from ion to ion. So r²SCAN could have missed a gap that needs such a distortion, or an order of the orbitals or charges.", "It is a half-metal, with its gap in the majority spin."]}}